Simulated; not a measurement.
{"film": "densified amorphous SiO₂", "guest": "Al", "method": "Plane-wave PAW DFT in our DFT code, at Γ, in fixed periodic cells with one added atom of the guest. Many starts were proposed by a learned potential, and r²SCAN found every structure here, with a cutoff of 330 eV, coarse grids and a held total spin. Energies are single points at those structures, with a free spin and the program's search for lower electronic states, in r²SCAN, r²SCAN+rVV10 and PBEsol at 570 eV, and in HSE06 and DD-PBE0 at 510 eV. (The cutoffs are smooth, and the program's warnings quote their upper ends, 10% higher.) Another method may prefer another site, spin or path than r²SCAN's. DD-PBE0 is PBE0 with 1/ε∞ of exact exchange, here 0.43. A full shell with a wide gap was tested for a magnetic state only in r²SCAN. There is no spin–orbit coupling, and no thermal or zero-point term. A cell's highest filled and lowest empty Kohn–Sham levels are given where they lie at the guest, shifted for its images, which can put them outside the gap.", "cells": "The film is modelled by 5 periodic cells, with no surface, which were chosen from 12 for a low energy and a wide gap. Each was built from chosen groups, with no dangling bond, by Wooten, Winer and Weaire's bond switching on our own rough springs, at a chosen 2.7 g/cm³, so its chemistry is assumed, and a deposited film has more defects. The learned potential PET-MAD-S 1.6 then relaxed each, with or without a brief anneal, and kept whichever of 40 or more local disturbances lowered it, and r²SCAN+rVV10 relaxed it to zero stress. This record uses 2 of them.", "check_against_measurements": "We found no measured energy of solution or charge level to check these against. Ten ions' bonds in silica, two silicate glasses and As₂Se₃ were a mean of 3.7% from those in X-ray absorption, and mostly too long, which missed our mark of 3%. The measured ions have compensating charges nearby, which these lack, and six are in a glass of another composition.", "known_errors": "Cells scatter by a median 0.14 eV, and in 10 trials another seed's first search moved the stablest energy by a mean of 0.15 eV (each about 6% of a typical one), and at worst by 0.65 eV. In cells four times as large, 9 energies at charge +1 moved by a mean of 0.02 eV (about 1%), 16 at +2 by 0.10 eV (2%), and 10 at higher charges by 0.25 eV (5%), and at worst by 0.53 eV. About a tenth of charged sites have a potential that is centred away from the guest, and can be further off. VASP's r²SCAN, at the same structures, differed from 21 energies of solution by a mean of 0.04 eV (1.5%). A search twice as hard found a site over 0.1 eV lower for 16 of 81 charges, and ended that much higher for 3. Real films have rarer and deeper sites, and other defects, than a few small cells do, and their density may differ.", "film_alone": {"atoms_in_a_cell": {"Si": 40, "O": 80}, "density_g_per_cm3": 2.57, "r²SCAN_permittivity_at_Γ_as_a_median_of_three_cells": {"static": 4.32, "optical": 2.33}, "gap_at_Γ_eV": {"r²SCAN": 6.37, "r²SCAN+rVV10": 6.26, "PBEsol": 5.62, "HSE06": 7.54, "DD-PBE0": 10.23}}, "definitions": "An energy of solution is that of moving one atom from its own crystal (fcc Al, relaxed in each semilocal method on a dense mesh), or from the vacuum, to the lowest site found in a cell. Any electrons go to or from the middle of that method's gap. A real contact sets another Fermi level, and each eV higher adds the charge × 1 eV, so a negative energy needn't mean that the metal dissolves. A charge is the whole cell's, and needn't be the guest's oxidation state. Its images are corrected by Kumagai and Oba's scheme. Charges from 0 to +3 were tried. A learned potential relaxed over 100 starts in a cell, in its voids and its bonds, and at each charge r²SCAN relaxed the lowest few and some others. The guest replaces no atom, so a slow reaction with the film could end lower. A charge has values only if r²SCAN leaves no loose electron, hole or spin in the film in at least half of the cells, though the film's own bonds may take up or give a pair of electrons. A level under 0 or over the gap lies in a band. Two of the film's atoms count as bonded up to 0.33 Å over their covalent radii's sum, unless both are Si, Ge, B or P and they share two or more N, O or C neighbours. A bond is listed as broken or made only if their distance also changes by over 0.5 Å, and a metal's contacts with metals, Si or Ge aren't listed.", "stablest_charge_at_mid-gap": {"r²SCAN": "+1", "r²SCAN+rVV10": "+1", "PBEsol": "+1", "HSE06": "+1", "DD-PBE0": "+1"}, "its_mean_energy_of_solution_eV": {"from_its_crystal": {"r²SCAN": 0.61, "r²SCAN+rVV10": 0.45, "PBEsol": 0.63}, "from_the_free_atom": {"r²SCAN": -2.98, "r²SCAN+rVV10": -3.28, "PBEsol": -3.18, "HSE06": -2.96, "DD-PBE0": -3.26}}, "references'_moments_μB": {"the_free_atom": 1.0}, "mean_charge_levels_over_the_valence_edge_eV": {"r²SCAN": {"+3/+1": 1.94, "+1/0": 4.31}, "r²SCAN+rVV10": {"+3/+1": 1.93, "+1/0": 4.28}, "PBEsol": {"+3/+1": 1.64, "+1/0": 4.1}, "HSE06": {"+3/+1": 2.77, "+1/0": 5.28}, "DD-PBE0": {"+3/+1": 4.36, "+1/0": 6.88}}, "methods_agree_on": {"the_stablest_charge": true, "the_sign_from_its_crystal": true, "the_sign_from_the_free_atom": true}, "by_charge": {"0": {"mean_from_its_crystal_eV": {"r²SCAN": 1.73, "r²SCAN+rVV10": 1.6, "PBEsol": 1.92}, "mean_from_the_free_atom_eV": {"r²SCAN": -1.86, "r²SCAN+rVV10": -2.13, "PBEsol": -1.88, "HSE06": -1.46, "DD-PBE0": -1.5}, "r²SCAN_lowest_sites": {"cell 1": {"from_its_crystal_eV": 1.5, "film's_bonds_changed": {"broken": {"Si–O": 4}, "made": {"Si–Si": 1, "Si–O": 1}}, "neighbours_Å": "O 1.71, O 1.73, O 1.74, O 1.95", "guest's_Bader_charge_e": 2.6, "cell's_moment_μB": 1.0, "guest's_Hirshfeld_moment_μB": 0.01, "highest_filled_level": {"over_the_film's_valence_edge_eV": 2.55, "share_on_the_guest": 0.0}, "lowest_empty_level": {"over_the_film's_valence_edge_eV": 4.7, "share_on_the_guest": 0.0}}, "cell 2": {"film's_bonds_changed": {"broken": {"Si–O": 1}}, "neighbours_Å": "O 1.72, O 2.15, Si 2.49", "guest's_Bader_charge_e": 1.63, "cell's_moment_μB": 1.0, "guest's_Hirshfeld_moment_μB": 0.58, "highest_filled_level": {"over_the_film's_valence_edge_eV": 3.89, "share_on_the_guest": 0.53}, "lowest_empty_level": {"over_the_film's_valence_edge_eV": 5.89, "share_on_the_guest": 0.41}}}}, "+1": {"mean_from_its_crystal_eV": {"r²SCAN": 0.61, "r²SCAN+rVV10": 0.45, "PBEsol": 0.63}, "mean_from_the_free_atom_eV": {"r²SCAN": -2.98, "r²SCAN+rVV10": -3.28, "PBEsol": -3.18, "HSE06": -2.96, "DD-PBE0": -3.26}, "r²SCAN_lowest_sites": {"cell 1": {"from_its_crystal_eV": 0.41, "charge_correction_in_that_eV": 0.4, "film's_bonds_changed": {"broken": {"Si–O": 1}}, "neighbours_Å": "O 1.71, O 1.92, O 1.95, Si 2.46", "guest's_Bader_charge_e": 2.39, "cell's_moment_μB": 0, "highest_filled_level": {"over_the_film's_valence_edge_eV": 0.24, "share_on_the_guest": 0.24}, "lowest_empty_level": {"over_the_film's_valence_edge_eV": 5.24, "share_on_the_guest": 0.33}, "atoms_within_3.6_Å_of_the_guest_xyz": "O -0.29 0.26 -1.66; O -1.81 0.39 0.51; O 0.91 1.52 0.80; Si 2.09 -1.24 0.37; Si 0.76 -0.13 -2.82; O -1.17 -0.77 2.59; O -1.02 2.74 -0.36; Si 0.51 3.00 0.04; Si -2.37 1.95 0.00; O 2.63 -0.30 1.64; Si -2.52 -0.49 1.78; Si 2.32 1.27 1.77; O 1.20 -1.69 -2.66; O 1.99 0.90 -2.72; O 3.32 -1.03 -0.70; O 2.06 -2.81 0.74"}, "cell 2": {"charge_correction_in_that_eV": 0.37, "film's_bonds_changed": {"broken": {"Si–O": 2}}, "neighbours_Å": "O 1.69, O 1.71, O 1.92, O 2.04, O 2.27", "guest's_Bader_charge_e": 2.6, "cell's_moment_μB": 0, "highest_filled_level": {"over_the_film's_valence_edge_eV": 0.03, "share_on_the_guest": 0.01}, "lowest_empty_level": {"over_the_film's_valence_edge_eV": 4.55, "share_on_the_guest": 0.0}}}}, "+2": {"mean_from_its_crystal_eV": {"r²SCAN": 2.34, "r²SCAN+rVV10": 2.12, "PBEsol": 2.35}, "mean_from_the_free_atom_eV": {"r²SCAN": -1.25, "r²SCAN+rVV10": -1.62, "PBEsol": -1.46, "HSE06": -1.41, "DD-PBE0": -1.96}, "r²SCAN_lowest_sites": {"cell 1": {"from_its_crystal_eV": 2.6, "charge_correction_in_that_eV": 1.54, "film's_bonds_changed": "none", "neighbours_Å": "O 1.85, O 1.90, O 1.94", "guest's_Bader_charge_e": 1.86, "cell's_moment_μB": 1.0, "guest's_Hirshfeld_moment_μB": 0.59, "highest_filled_level": {"over_the_film's_valence_edge_eV": 0.97, "share_on_the_guest": 0.58}, "lowest_empty_level": {"over_the_film's_valence_edge_eV": 3.33, "share_on_the_guest": 0.47}, "atoms_within_3.6_Å_of_the_guest_xyz": "O -0.61 0.07 -1.75; O -0.17 -1.89 0.07; O -1.51 0.70 0.99; O -0.59 2.77 -0.11; Si -1.21 2.38 1.32; O 2.28 1.59 1.21; Si -2.29 -0.34 -2.01; O 1.70 -1.90 -1.73; Si -0.80 -2.56 1.54; Si 0.42 -2.77 -1.32; O 1.44 1.66 -2.21; Si 0.34 0.82 -3.00; Si -2.68 -0.25 1.81; O -2.80 -1.38 -0.89; O 3.21 -0.15 -0.52; O -2.21 -1.79 1.67; O -0.03 2.28 2.41; Si 3.26 0.29 1.05; O 0.17 -2.19 2.75"}, "cell 2": {"charge_correction_in_that_eV": 1.46, "film's_bonds_changed": {"broken": {"Si–O": 1}, "made": {"Si–O": 1}}, "neighbours_Å": "O 1.73, O 1.95, O 2.02", "guest's_Bader_charge_e": 1.84, "cell's_moment_μB": 1.0, "guest's_Hirshfeld_moment_μB": 0.67, "highest_filled_level": {"over_the_film's_valence_edge_eV": 0.78, "share_on_the_guest": 0.65}, "lowest_empty_level": {"over_the_film's_valence_edge_eV": 3.18, "share_on_the_guest": 0.54}, "atoms_within_3.6_Å_of_the_guest_xyz": "O -1.09 1.24 0.53; O 0.45 0.38 -1.86; O 1.53 0.86 1.00; O 1.53 -1.98 -1.65; Si -0.86 1.21 -2.64; Si 1.17 2.44 1.42; Si 2.53 -0.35 1.70; O -2.12 0.33 -2.25; Si 1.59 -0.67 -2.60; O 2.80 -1.39 0.51; Si -1.75 1.96 1.78; O 0.74 3.16 0.08; O 1.52 -0.85 2.85; O -0.96 2.64 -1.93; O -0.16 2.50 2.56; O -1.28 -2.12 -2.59"}}}}, "run_times": ["the guest's starting places, by geometry alone, 2 runs: 10 to 11 s each on 4 vCPUs (AMD EPYC).", "relaxations with a learned potential, and not DFT, 16 runs (121 atoms): 5 to 24 s each on one shared H100.", "relaxations at each charge, in r²SCAN at the searches' cutoff, in our DFT code, 2 runs (121 atoms): 1,072 to 1,115 s each on 8 vCPUs (AMD EPYC).", "single points in r²SCAN, then r²SCAN+rVV10, then PBEsol, with the search for lower states, in our DFT code, 10 runs (120 to 121 atoms): 51 to 521 s each on 8 vCPUs (AMD EPYC, Intel Xeon).", "single points in HSE06, then DD-PBE0, with the search for lower states, in our DFT code, 10 runs (120 to 121 atoms): 13 to 23 s each on one H200.", "relaxations at each charge, in r²SCAN at the searches' cutoff, in our DFT code, 2 runs (121 atoms): 298 to 595 s each on 4 vCPUs (AMD EPYC).", "relaxations of the film with the guest taken out, in r²SCAN at the searches' cutoff, in our DFT code, 2 runs (120 atoms): 346 to 620 s each on 4 vCPUs (AMD EPYC).", "single points in r²SCAN, with the search for lower states, in our DFT code, 2 runs (120 atoms): 53 to 87 s each on 8 vCPUs (AMD EPYC).", "the free atom in r²SCAN, in our DFT code (1 atoms): 227 s on 8 vCPUs (AMD EPYC).", "the free atom in r²SCAN+rVV10, in our DFT code (1 atoms): 298 s on 8 vCPUs (AMD EPYC).", "the free atom in PBEsol, in our DFT code (1 atoms): 52 s on 8 vCPUs (AMD EPYC).", "the free atom in HSE06, in our DFT code (1 atoms): 107 s on 8 vCPUs (AMD EPYC).", "the free atom in DD-PBE0, in our DFT code (1 atoms): 127 s on 8 vCPUs (AMD EPYC).", "the guest's own crystal, relaxed in r²SCAN, in our DFT code (1 atoms): 9 s on 8 vCPUs (AMD EPYC).", "the guest's own crystal, relaxed in r²SCAN+rVV10, in our DFT code (1 atoms): 8 s on 8 vCPUs (AMD EPYC).", "the guest's own crystal, relaxed in PBEsol, in our DFT code (1 atoms): 6 s on 8 vCPUs (AMD EPYC)."]}